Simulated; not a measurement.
{"formula": "PbGdF5", "space_group": "C2/c", "property": "relaxed structure and formation energy", "method": {"name": "r²SCAN", "program": "dft", "known_error": "On oxides and halides in our tests, it missed measured formation enthalpies by 0.07 eV per atom and volumes by 1% on average. Its competing phases and elements may have used any of our builds. Put on one zero, their energies agreed within 0.13 meV per atom in nine of ten, but about one magnetic run in fifty ended in another state."}, "notes": ["A learned potential took the relaxation's first steps, and DFT finished it. No distortion of lower symmetry was looked for, except any that an order of spins or orbitals brings, so the crystal may be unstable against one.", "The values with spin–orbit coupling rest on a further run, with no atom moved and the spins started along c. All the others leave it out. In our tests on four compounds of Pb, formation energies lay 0.12 eV per atom below measured enthalpies on average without the coupling, and 0.03 below with it.", "The hull is built from a list of measured and predicted phases of these elements, in the same method. Most of those were relaxed by a learned potential and then loosely by DFT, which in a few left the potential's cell as it was.", "Without spin–orbit coupling, which lowers free atoms of Tl, Pb, Bi and Po, the cohesive energy is too high.", "A label such as F1 counts that element's sites, in the structure's order.", "The formation energy is relative to fcc Pb, ferromagnetic hcp Gd and F₂ molecules.", "Our list of phases has no other structure of this formula, so none was compared.", "Without spin–orbit coupling, the gap in r²SCAN of a halide of Tl or Pb is typically about 10% too narrow.", "With spin–orbit coupling a gap in r²SCAN is usually too narrow, so it needn't be nearer the real one than the gap without.", "r²SCAN can choose the wrong magnetic order, or give one to a crystal that really has none."], "caution": "Some of these results are doubtful; see the notes after them.", "structure": {"cell": {"a": 4.341, "b": 15.986, "c": 5.815, "beta": 93.09}, "sites": [["Pb", "4e", 0, 0.1786, 0.25], ["Gd", "4e", 0, 0.4243, 0.25], ["F", "4e", 0, 0.8754, 0.25], ["F", "8f", 0.0074, 0.3088, 0.0021], ["F", "8f", 0.2335, 0.4614, 0.601]], "relaxed_in": "r²SCAN", "before_relaxation": {"source": "a calculated one, made by putting other elements into a structure from the Materials Project or the Crystallography Open Database and relaxing it with the learned potential PET-OMat", "space_group": "C2/c", "cell": {"a": 4.385, "b": 16.316, "c": 5.891, "beta": 93.9}, "sites": [["Pb", "4e", 0, 0.1795, 0.25], ["Gd", "4e", 0, 0.4259, 0.25], ["F", "4e", 0, 0.879, 0.25], ["F", "8f", 0.0067, 0.3096, 0.0055], ["F", "8f", 0.2301, 0.4608, 0.6028]]}}, "values": {"formation_energy_eV_per_atom": -3.606, "energy_above_hull_meV_per_atom": 10, "cohesive_energy_eV_per_atom": 5.21, "band_gap_eV": 5.57, "gap_is_direct": false, "least_direct_gap_eV": 5.69, "density_g_per_cm3": 7.57, "volume_Å3_per_atom": 14.39, "magnetic_order": "ferromagnetic", "kind_of_order_is_decided_in_this_method": false, "net_moment_μB_per_formula_unit": 7.0, "formation_energy_with_spin_orbit_eV_per_atom": -3.549, "band_gap_with_spin_orbit_eV": 5.06, "dimensions_of_bonding": 3, "is_polar": false, "nearest_neighbours_Å": {"Gd–F": 2.28, "Pb–F": 2.53}, "neighbours": {"Pb": "10 F (8 at 2.53 to 2.66 and 2 at 3.03 Å)", "Gd": "8 F (2 at 2.28, 4 at 2.31 and 2 at 2.34 Å) [GdF₈ square antiprism]", "F1": "2 Gd at 2.31 Å (140° apart) and 2 Pb at 3.03 Å", "F2": "1 Gd at 2.34 Å and 3 Pb (1 at 2.53, 1 at 2.59 and 1 at 2.66 Å)", "F3": "2 Gd at 2.28 and 2.31 Å (111° apart) and 1 Pb at 2.64 Å"}, "shortest_distances_of_other_pairs_Å": {"Gd–Gd": 3.78, "Pb–Gd": 3.9}, "lowest_mixture_of_other_formulas": [{"formula": "GdF3", "space_group": "Pnma", "share_of_atoms": 0.571, "formation_energy_eV_per_atom": -4.412, "structure_is_by_analogy": true}, {"formula": "PbF2", "space_group": "Fm-3m", "share_of_atoms": 0.429, "formation_energy_eV_per_atom": -2.557, "structure_is_from": "the Materials Project"}], "energy_above_that_mixture_meV_per_atom": 10}, "notes_on_the_results": {"notes": ["The lowest orders that were compared lie within 1 meV per magnetic atom of each other, so in this method the crystal would order only below about 10 K, if at all, unless other pairs of spins couple more strongly.", "Through its 10 F, Pb shares faces with 2 Gd, edges with 6 Pb and 3 Gd, and corners with 2 Pb and 2 Gd. Through its 8 F, Gd shares faces with 2 Pb, edges with 3 Pb and 2 Gd, and corners with 2 Pb and 2 Gd.", "The magnetic order is undecided, since the lowest states are too close to rank with confidence.", "The gap depends on the order: in r²SCAN and on the same k-points, another state, with opposed spins and no net moment, has a gap that is 0.06 eV wider.", "The band gap is indirect, from a point near k = (0.41, 1, 0.43) to a point near k = (0.04, 1, 0.34). Both edges of the gap belong to the majority spin. The least direct gap within one spin lies at a point near k = (0.04, 1, 0.34). Here k is in the reciprocal axes of the conventional cell."]}, "run_times": {"relaxation_and_ground_state": ["r²SCAN single point, 3 runs (14 atoms, 48 k-points, spin-polarised): from 23 s (light settings) to 30 s on 4 vCPUs (Intel Xeon), summing to 81 s.", "r²SCAN single point, 7 runs (28 atoms, 24 k-points, spin-polarised, light settings): 5 to 16 s each on 16 vCPUs, summing to 63 s.", "r²SCAN relaxation, 3 runs (14 atoms, spin-polarised): from 14 s (216 k-points, 2 steps) to 27 s (48 k-points, 8 steps) on 16 vCPUs, summing to 56 s.", "r²SCAN single point with band energies, 3 runs (14 atoms, 216 k-points, spin-polarised): from 15 s (bands at 45 k-points) to 28 s (bands at 43 k-points) on 16 vCPUs, summing to 59 s.", "r²SCAN single point with band energies (14 atoms, 36 k-points, bands at 18 k-points, spin-polarised): 37 s on 4 vCPUs (Intel Xeon).", "r²SCAN+SOC single point with band energies, 2 runs (14 atoms, 36 k-points): 11 s (with a search for the band edges over many further k-points) and 32 s (bands at 18 k-points) on 16 vCPUs.", "Together these used 67 vCPU-minutes."]}}